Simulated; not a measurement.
{"formula": "LiNbO3", "space_group": "R3c", "property": "relaxed structure and ground state", "method": {"name": "RPBE", "program": "dft", "in_general": "The crystal is relaxed with density functional theory in a plane-wave PAW code, using RPBE, a GGA functional, with spin. DFT starts from a learned potential's guess (PET-MAD or PET-OMat) where that lies near the starting structure, and from the starting structure too where the guess goes far. A few collinear magnetic orders are tried wherever a moment survives, and the relaxation keeps the starting symmetry unless such an order lowers it. All this is at 0 K, for perfectly ordered crystals, without zero-point energy, spin–orbit coupling, a Hubbard U or long-range dispersion forces."}, "structure": {"cell": {"a": 5.252, "c": 14.186}, "sites": [["Li", "6a", 0, 0, 0], ["Nb", "6a", 0, 0, 0.2192], ["O", "18b", 0.0503, 0.3401, 0.2804]], "relaxed_in": "RPBE", "starting_structure": "a measured one from the Crystallography Open Database", "before_relaxation": {"space_group": "R3c", "cell": {"a": 5.151, "c": 13.865}, "sites": [["Li", "6a", 0, 0, 0], ["Nb", "6a", 0, 0, 0.2171], ["O", "18b", 0.0478, 0.3428, 0.2812]]}}, "values": {"volume_Å3_per_atom": 11.3, "density_g_per_cm3": 4.35, "formation_energy_eV_per_atom": -2.423, "band_gap_eV": 3.58, "least_direct_gap_eV": 3.65, "magnetic_order": "none"}, "measured": ["Measured at 300 K: a = 5.151 Å and c = 13.865 Å (Boysen and Altorfer, Acta Crystallographica B, 1994; COD 2101175). The relaxed volume is 6.4% larger. In the measured cell, the relaxed fractional coordinates put every atom within 0.03 Å of its measured place."], "notes_on_the_results": {"notes": ["Relaxed LiNbO₃: space group R3c, 10 atoms in the primitive cell, 11.30 Å³ per atom, 4.35 g/cm³", "Neighbours: Li has 6 O (3 at 2.13 and 3 at 2.28 Å) [LiO₆ octahedron, angles 76 to 108°]. Nb has 6 O (3 at 1.88 and 3 at 2.20 Å) [NbO₆ octahedron, uneven bonds, angles 79 to 100°]. O has 2 Nb at 1.88 and 2.20 Å and 2 Li at 2.13 and 2.28 Å. The shortest Li–Nb distance is 3.11 Å, Li–Li 3.85 Å and Nb–Nb 3.85 Å.", "Formation energy: −2.423 eV per atom, from bcc Li (space group Im-3m), bcc Nb (space group Im-3m) and O₂ molecules.", "Magnetism: no moments survive from a start with parallel spins.", "Band gap (RPBE): 3.58 eV, indirect, from Γ to a point near k = (0.25, 0.37, 1). The least direct gap is 3.65 eV, at a point near k = (0, 0.08, 0.24). Here k is in the reciprocal axes of the conventional cell."]}, "run_times": {"this_calculation": ["RPBE single point, 2 runs (10 atoms): 7 s (7×7×7 k-mesh) and 9 s (108 k-points, spin-polarised) on 4 vCPUs (Intel Xeon).", "RPBE relaxation (10 atoms, 108 k-points, 10 steps): 35 s on 4 vCPUs (Intel Xeon).", "RPBE single point with band energies, 2 runs (10 atoms, 108 k-points): 4 s (bands at 22 k-points) and 12 s (bands at 66 k-points) on 4 vCPUs.", "Together these used 4.5 vCPU-minutes."]}}